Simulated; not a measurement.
{"formula": "V(PO4)(OH)", "space_group": "P-1", "property": "relaxed structure and formation energy", "method": {"name": "r²SCAN+U (U = 1 eV on V)", "program": "dft", "known_error": "On oxides and halides with a U in our tests, it missed measured formation enthalpies by 0.03 eV per atom and volumes by 1% on average. Its competing phases and elements may have used any of our builds. Put on one zero, their energies agreed within 0.13 meV per atom in nine of ten, but about one magnetic run in fifty ended in another state."}, "notes": ["A learned potential took the relaxation's first steps, and DFT finished it. No distortion of lower symmetry was looked for, except any that an order of spins or orbitals brings, so the crystal may be unstable against one.", "The hull is built from a list of measured and predicted phases of these elements, in the same method. Most of those were relaxed by a learned potential and then loosely by DFT, which in a few left the potential's cell as it was.", "The energies of the metals with a U, and of O₂, F₂ and Cl₂, each have a shift that is fitted to measured formation enthalpies.", "A label such as V1 counts that element's sites, in the structure's order.", "The formation energy is relative to V's fitted energy, H₂ molecules, black P (measured enthalpies usually start from red P or else from white P, which lies higher) and O₂'s fitted energy.", "The relaxed crystal is itself among the listed phases, one from the Materials Project.", "In our tests on six oxides and oxyhalides of Ti or V with one d electron, the gap in r²SCAN with a U was 0.1 to 0.7 eV too narrow in three, but about 0.8 too wide in the three whose measured gaps are only 0.1 to 0.2 eV.", "r²SCAN+U can choose the wrong magnetic order, or give one to a crystal that really has none.", "A U can give moments to a compound with one d electron that really has none, as it does the metal SrVO₃, and VO₂, whose ions really pair."], "caution": "Some of these results are doubtful; see the notes after them.", "values": {"formation_energy_eV_per_atom": -2.232, "energy_above_hull_meV_per_atom": 11, "band_gap_eV": 1.1, "gap_is_direct": false, "least_direct_gap_eV": 1.24, "density_g_per_cm3": 3.2, "volume_Å3_per_atom": 10.57, "magnetic_order": "ferromagnetic", "kind_of_order_is_decided_in_this_method": true, "net_moment_μB_per_formula_unit": 1.0, "dimensions_of_bonding": 3, "is_polar": false, "nearest_neighbours_Å": {"H–O": 0.98, "P–O": 1.52, "V–O": 1.87}, "neighbours": {"V1 and V2": "6 O at 1.87 to 1.96 Å [VO₆ octahedron]", "H": "1 O at 0.98 Å, facing 1 O at 1.87 Å (O–H···O 151°)", "P": "4 O (1 at 1.52, 1 at 1.53 and 2 at 1.54 Å)", "O1, O3, O4 and O5": "1 P at 1.52 to 1.54 Å and 1 V at 1.87 to 1.94 Å (P–O–V 133 to 148°)", "O2": "1 H at 0.98 Å and 2 V at 1.95 and 1.96 Å (V–O–V 135°)"}, "shortest_distances_of_other_pairs_Å": {"V–V": 3.61}, "lowest_mixture_of_other_formulas": [{"formula": "VPO4·H2O", "space_group": "C2/c", "share_of_atoms": 0.562, "formation_energy_eV_per_atom": -2.11, "structure_is_by_analogy": true}, {"formula": "VO(PO4)", "space_group": "P4/n", "share_of_atoms": 0.438, "formation_energy_eV_per_atom": -2.397, "structure_is_from": "the Materials Project"}], "energy_above_that_mixture_meV_per_atom": 3}, "structure": {"cell": {"a": 5.151, "b": 5.174, "c": 7.226, "alpha": 106.11, "beta": 108.19, "gamma": 99.36}, "sites": [["V", "1a", 0, 0, 0], ["V", "1b", 0, 0, 0.5], ["H", "2i", 0.3289, 0.9606, 0.3142], ["P", "2i", 0.3271, 0.6637, 0.7665], ["O", "2i", 0.1195, 0.6935, 0.8794], ["O", "2i", 0.1251, 0.9436, 0.2673], ["O", "2i", 0.2568, 0.3569, 0.6288], ["O", "2i", 0.2991, 0.8467, 0.6288], ["O", "2i", 0.3687, 0.2464, 0.0758]], "relaxed_in": "r²SCAN+U (U = 1 eV on V)", "before_relaxation": {"source": "a calculated one from the Materials Project", "space_group": "P-1", "cell": {"a": 5.142, "b": 5.17, "c": 7.211, "alpha": 105.74, "beta": 108.49, "gamma": 99.34}, "sites": [["V", "1a", 0, 0, 0], ["V", "1b", 0, 0, 0.5], ["H", "2i", 0.3387, 0.9751, 0.3192], ["P", "2i", 0.3275, 0.6618, 0.77], ["O", "2i", 0.1203, 0.6925, 0.8822], ["O", "2i", 0.1317, 0.9502, 0.2706], ["O", "2i", 0.2588, 0.3565, 0.6342], ["O", "2i", 0.2985, 0.8433, 0.6303], ["O", "2i", 0.3677, 0.2464, 0.0717]]}}, "notes_on_the_results": {"notes": ["Through its 6 O, each V shares corners with 2 V (V–O–V 135°) and 4 P. Through its 4 O, P shares corners with 4 V.", "The crystal lies 11 meV per atom above another structure of this formula, one from OQMD in space group P-1 too but with its atoms arranged differently. That structure has a formation energy of −2.243 eV per atom and 10.2 Å³ per atom, and is listed with 32 atoms in its primitive cell. On its own mesh of k-points, that structure's gap is 1.3 eV in r²SCAN+U (a full calculation may find another magnetic order, and a gap that differs by about 1 eV).", "Occupations of the d shells' natural orbitals, out of 1 for each spin, with U = 1 eV on V: V1, majority 0.98, 0.34, 0.29, 0.23, 0.20 and minority 0.30, 0.27, 0.18, 0.16, 0.09; V2, majority 0.98, 0.33, 0.30, 0.23, 0.21 and minority 0.29, 0.28, 0.17 × 2, 0.08.", "The electrons with a U may settle in several states, and this is the lowest that a search found in this cell.", "The band gap is indirect, from the zone-boundary point k = (0, 0, 0.5) to the zone-boundary point k = (0.5, 0, 0). Both edges of the gap belong to the majority spin. The least direct gap within one spin lies at a point near k = (0.13, 0.02, 0.14). Here k is in the reciprocal axes of the conventional cell."]}, "run_times": {"relaxation_and_ground_state": ["The learned potential PET-OMat, first guess at the structure, which DFT may not use (16 atoms): 9 s on 4 vCPUs (Intel Xeon).", "r²SCAN+U single point, 15 runs: from 5 s (16 atoms, 45 k-points, light settings) to 41 s (32 atoms, 24 k-points, spin-polarised, light settings) on 4 vCPUs, summing to 4.9 min.", "r²SCAN+U single point, 8 runs (spin-polarised): from 5 s (32 atoms, 24 k-points, light settings) to 59 s (32 atoms, 150 k-points) on 16 vCPUs, summing to 2.4 min.", "r²SCAN+U single point, 4 runs (spin-polarised): from 3 s (32 atoms, 24 k-points, light settings) to 4 s (16 atoms, 300 k-points) on one H100 GPU, summing to 14 s.", "r²SCAN+U search for the lowest filling of the orbitals, 2 runs (16 atoms, 18 k-points, spin-polarised, light settings): 8 to 32 s each on 4 vCPUs.", "r²SCAN+U relaxation (16 atoms, 72 k-points, spin-polarised, 8 steps): 24 s on 16 vCPUs (Intel Xeon).", "r²SCAN+U single point with band energies, 2 runs (16 atoms, 300 k-points, spin-polarised): 49 s (bands at 81 k-points) and 4.4 min (bands at 214 k-points) on 4 vCPUs (AMD EPYC).", "r²SCAN+U single point with band energies (16 atoms, 300 k-points, bands at 30 k-points, spin-polarised): 20 s on 16 vCPUs (Intel Xeon).", "Together these used 93 vCPU-minutes and 14 s of an H100."]}}